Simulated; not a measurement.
{"formula": "GeSe2", "space_group": "Fdd2", "property": "refractive index and optical absorption", "method": {"name": "r²SCAN+rVV10 by independent particles, moved to HSE06's gap, without excitons, local fields, phonons or spin–orbit coupling", "program": "dft", "known_error": "In our tests on 54 crystals with direct gaps over 1.2 eV, it missed the refractive index measured below the gap by 3% on average, while Abbe numbers were about a quarter too high, and absorption near the edge was often only half the measured."}, "notes": ["The onsets share the error of HSE06's gap. In our tests on 150 semiconductors to which it gave 1 to 4 eV, HSE06 missed the measured gap by 0.3 eV on average, and was up to about 1 eV too narrow in ionic ones.", "Coordinates of k are in the reciprocal axes of the conventional cell.", "The remaining notes are on the crystal's structure and ground state.", "The gap in r²SCAN+rVV10 is typically 20 to 30% too narrow, by our tests."], "caution": "The crystal's structure or ground state is in some doubt; see the notes after the results.", "values": {"refractive_index_at_long_wavelengths": 2.52, "electronic_permittivity": 6.37, "refractive_index_at_589_nm": 2.76, "refractive_index_at_589_nm_by_polarisation": {"along a": 2.81, "along b": 2.77, "along c": 2.69}, "birefringence_at_long_wavelengths": 0.078, "birefringence_at_589_nm": 0.117, "abbe_number": null, "onset_of_direct_absorption_at_1_per_μm_eV": 2.55, "onset_above_band_gap_eV": 0.07, "onset_of_direct_absorption_at_10_per_μm_eV": 2.91, "direct_absorption_at_589_nm_per_μm": 0, "efficiency_of_an_ideal_solar_cell_0.5_μm_thick_by_direct_absorption_percent": 11.2}, "measured": ["Measured on GeSe2 (phase not stated): refractive index 2.65 (at 589 nm, least principal value).", "Measured on GeSe2 (phase not stated): refractive index 2.83 (at 589 nm, middle principal value).", "Measured on GeSe2 (phase not stated): refractive index 3.32 (at 589 nm, greatest principal value)."], "structure": {"cell": {"a": 12.382, "b": 23.671, "c": 7.163}, "sites": [["Ge", "8a", 0, 0, 0], ["Ge", "16b", 0.1235, 0.1383, -0.0163], ["Se", "16b", 0.0484, 0.0746, 0.2051], ["Se", "16b", 0.0579, 0.1288, 0.6748], ["Se", "16b", 0.0866, 0.2306, 0.0891]], "relaxed_in": "r²SCAN+rVV10", "starting_structure": "a calculated one from the Materials Project"}, "ground_state": {"method": "r²SCAN+rVV10", "program": "dft", "energy_above_hull_meV_per_atom": 11, "magnetic_order": "none"}, "notes_on_the_results": {"notes": ["Every transition is moved up by 0.60 eV, which makes the least direct gap 2.53 eV, as in HSE06. The band gap in HSE06 is 2.48 eV, and without phonons nothing is absorbed between the two.", "The transition across r²SCAN+rVV10's least direct gap, at a point near k = (0, 0.43, 0.1), is weak: its Kane energy 2|p|²/m is 0.10 eV, as a mean over polarisations (0.00 along a, 0.23 along b and 0.07 along c). The first transition at that point whose mean Kane energy is 1 eV or more lies 0.57 eV higher.", "The polarisations' onsets lie close together: their spread, from where one reaches 1 per μm to where all do, is 0.02 eV.", "Up to 10 eV, the mean ε₂, smoothed, has peaks of 5.2 at 3.7 eV and 9.6 at 5.4 eV.", "The mean index rises by 0.3440 from 656 to 486 nm, for an Abbe number of 5.1, which doesn't count, since the crystal absorbs at or near those wavelengths.", "Sunlight (AM1.5G) offers 6.4 mA/cm² above the band gap of 2.48 eV, of which a film 500 nm thick on a mirror, with no reflection at its front, absorbs 5.6. With only the radiative loss of a perfect absorber with that gap, a film's efficiency would be 11.2%.", "The remaining notes are on the crystal's structure and ground state.", "The crystal lies 11 meV per atom above another structure of this formula, one from the Materials Project in space group I-42d."]}, "run_times": {"this_property": ["HSE06 single point with band energies (18 atoms, 21 k-points, bands at 3 k-points): 70 s on 16 vCPUs (AMD EPYC).", "r²SCAN+rVV10 single point with independent-particle optics, 2 runs (18 atoms, 32 k-points): 82 s (1 k-point for the optics, 34 empty bands) and 16 min (93 empty bands) on 4 vCPUs (AMD EPYC).", "Together these used 87 vCPU-minutes."]}}